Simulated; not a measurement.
{"material": "amorphous Al₃O₃N", "defect": "electrons trapped by the film itself, singly and as a closed-shell pair", "method": "These results are calculated by density functional theory, in the hybrid HSE06 unless a key names another functional. The film is modelled by 6 periodic cells, with no surface, which were chosen from 12 for a low energy and a wide gap. First the learned potential PET-MAD-S 1.6 quenched them from the melt at about 60 K/ps, with springs to keep hot anions from pairing. r²SCAN then aged each by keeping whichever of over 100 local disturbances lowered it, and r²SCAN+rVV10 relaxed it to zero stress. Plain r²SCAN then relaxed its atoms once more. Each site is one cell, with the deepest trap that was found in it at each charge. A pair can lie elsewhere than a single carrier, or switch several bonds, so U needn't be one trap's. Our plane-wave PAW DFT code relaxed each charge at fixed volume and spin, first in r²SCAN (500 eV) from distorted starts and from the neighbouring charges' structures, and then in HSE06 (450 eV) from the best of those, at the k-point (¼, ¼, ¼), with Γ too for the band edges. Spin–orbit coupling and zero-point motion are left out. Charged cells have Kumagai and Oba's correction, and vertical levels that of Gake et al., both in our own code, with the film's dielectric constants from perturbation theory in r²SCAN, at Γ in one to three of its cells.", "known_error": "In our tests, mostly on vacancies, H and main-group guests in oxides and nitrides, a site's thermodynamic level in HSE06 moved by 0.05 eV in VASP at the same structures (root mean square), by 0.2 in a cell four times as large, and by 0.2 with 60% more starts, which moved a mean of six sites by 0.1. Most hardly moved, and a few by 1 eV or more. Those starts moved HSE06's vertical levels by 0.4 eV, and formation energies in both HSE06 and r²SCAN by 0.2, apart from two sites in Si₃N₄. Where we compared them, HSE06's gaps of such cells lay from about 1.5 eV under measured ones (SiO₂ and AlN) to about 1 over (Nb₂O₅), so whether a level near an edge is in a real film's gap isn't settled.", "check_against_measurements": "We found no measured level of an identified defect in an amorphous nitride. In HSE06, eleven vertical levels in amorphous oxides were 0.9 eV from measured absorption, photoemission and detrapping energies (root mean square), which misses our bar of 0.6, though an absorption also has the attraction that these leave out. The error in a change was 1.2 eV, against 2.1 for predicting none. HSE06's thermodynamic levels in two silicate glasses failed against redox potentials in melts: under 80% of pairs were in order, and changes were worse than predicting none. A melt compensates each charge and these cells don't, and the errors follow the defect's charge, by about 1 eV for each unit.", "definitions": "A level is the Fermi level at which two relaxed charges are equal in energy, whatever barrier lies between them. A vertical level keeps the atoms of its first charge, and has no attraction between electron and hole. Each method's edges are its own highest filled and lowest empty levels of the same cell with nothing added. They can be tail states, and they and the film's own traps can lie on the miscoordinated atoms that a fast quench leaves. U is the level at which a charge gains an electron less that at which it loses one. A carrier counts as spread if under about half of it lies in a sphere of 15 atoms' volume. So small a cell can't hold a shallow, hydrogen-like state. A state with no unpaired electron is spin-restricted. Each method has its own state of each charge, which is the lowest that it found, except that one with a spread carrier has to be 0.7 eV lower to count. Charges that weren't tried can be lower, as the film itself can trap further carriers. A bond is any contact within 0.45 Å of the covalent radii's sum that no third atom bridges at over 80°. An atom's spin or share is that in its Voronoi cell.", "charges_tried": ["0", "−1", "−2"], "site": "4 of 6", "the_host_cells_atoms_by_number_of_bonds_in_r2scan": {"Al": {"4": 29, "5": 16, "6": 3}, "N": {"4": 16}, "O": {"2": 1, "3": 42, "4": 5}}, "structure_before_relaxing_made_from_the_r2scan_host": {"lattice_angstrom": [[10.867, 0.032, 0.323], [0.03, 10.801, -0.168], [0.323, -0.176, 10.201]], "positions_angstrom": {"Al1": [8.42, 8.91, 3.01], "Al2": [0.63, 2.0, 0.18], "Al3": [10.52, 3.15, 3.04], "Al4": [3.74, 2.81, 6.39], "Al5": [0.48, 2.15, 5.44], "Al6": [8.41, 2.18, 0.56], "Al7": [3.02, 9.29, 7.43], "Al8": [0.79, 8.42, 1.9], "Al9": [9.64, 0.37, 3.91], "Al10": [4.62, 0.62, 4.37], "Al11": [5.89, 6.24, 8.7], "Al12": [7.12, 0.66, 9.19], "Al13": [9.98, 8.2, 4.77], "Al14": [3.56, 6.54, 3.0], "Al15": [8.2, 8.59, 8.22], "Al16": [5.69, 3.24, 8.76], "Al17": [5.46, 9.63, 2.67], "Al18": [10.38, 7.27, 10.14], "Al19": [1.35, 10.23, -0.14], "Al20": [2.68, 3.59, 2.05], "Al21": [4.5, 5.79, 6.05], "Al22": [10.77, 0.24, 8.13], "Al23": [1.92, 7.55, 5.52], "Al24": [1.2, 6.35, 7.61], "Al25": [5.73, 9.75, 7.4], "Al26": [9.29, 10.25, 0.43], "Al27": [5.04, 4.09, 3.75], "Al28": [6.62, 2.37, 5.86], "Al29": [2.7, 4.02, 9.02], "Al30": [7.94, 3.29, 3.18], "Al31": [1.66, 10.26, 5.07], "Al32": [8.18, 10.51, 6.19], "Al33": [10.55, 4.17, 10.3], "Al34": [7.48, 7.21, 5.86], "Al35": [1.64, 0.78, 2.92], "Al36": [6.42, 7.04, 2.78], "Al37": [2.02, 4.36, 4.89], "Al38": [6.06, 8.9, 0.35], "Al39": [4.64, 8.32, 5.11], "Al40": [8.88, 5.59, 8.17], "Al41": [1.63, 6.01, 0.58], "Al42": [3.98, 1.18, 9.07], "Al43": [7.18, 4.75, 0.64], "Al44": [5.55, 2.03, 1.54], "Al45": [8.78, 2.62, 7.37], "Al46": [3.51, 8.38, 0.39], "Al47": [9.34, 6.14, 2.41], "Al48": [10.34, 5.14, 5.7], "N49": [0.23, 3.69, 4.44], "N50": [5.63, 1.62, 9.89], "N51": [10.05, 7.76, 2.96], "N52": [3.91, 2.9, 8.22], "N53": [7.1, 3.12, 1.54], "N54": [10.97, 0.22, 9.98], "N55": [10.61, 5.93, 0.98], "N56": [6.92, 8.76, 1.93], "N57": [2.43, 7.35, 1.59], "N58": [1.17, 5.76, 5.88], "N59": [7.54, 6.77, 7.94], "N60": [4.01, 4.24, 5.27], "N61": [8.91, 9.77, 4.66], "N62": [9.94, 2.92, 1.15], "N63": [0.44, 0.64, 4.34], "N64": [1.34, 2.36, 2.03], "O65": [7.81, 0.49, 0.48], "O66": [2.09, 2.67, 5.9], "O67": [2.11, 5.72, 8.95], "O68": [8.9, 4.61, 9.66], "O69": [4.2, 10.71, 7.72], "O70": [7.63, 6.11, 1.67], "O71": [6.78, 3.27, 7.34], "O72": [4.57, 9.62, 1.08], "O73": [3.02, 9.17, 5.45], "O74": [9.3, 10.03, 7.61], "O75": [10.4, 6.51, 8.54], "O76": [9.11, 2.01, 3.49], "O77": [2.49, 4.97, 3.18], "O78": [5.52, 0.72, 2.81], "O79": [7.65, 7.43, 4.01], "O80": [5.82, 6.76, 5.47], "O81": [5.45, 9.88, 4.54], "O82": [2.95, 9.04, 9.32], "O83": [6.18, 4.7, 9.68], "O84": [9.08, 8.48, 9.84], "O85": [1.08, 3.29, 9.18], "O86": [6.74, 9.51, 9.01], "O87": [9.31, 4.34, 6.97], "O88": [0.32, 8.61, 0.16], "O89": [7.3, 8.9, 6.58], "O90": [1.45, 10.5, 6.86], "O91": [1.86, 7.89, 7.26], "O92": [5.19, 5.62, 2.85], "O93": [9.16, 4.6, 3.26], "O94": [9.42, 10.27, 2.18], "O95": [5.35, 7.35, 9.99], "O96": [3.42, 6.83, 4.88], "O97": [2.98, 11.21, 3.88], "O98": [8.21, 1.59, 5.94], "O99": [1.47, 10.12, 1.73], "O100": [6.74, 0.4, 7.42], "O101": [2.67, 4.52, 0.56], "O102": [4.75, 7.98, 3.2], "O103": [4.67, 8.42, 7.0], "O104": [4.6, 5.6, 7.75], "O105": [4.98, 1.72, 5.66], "O106": [6.62, 3.4, 4.35], "O107": [4.33, 3.03, 2.46], "O108": [2.53, 0.9, 10.01], "O109": [0.8, 8.6, 4.63], "O110": [8.37, 2.02, 8.99], "O111": [9.38, 6.77, 5.74], "O112": [10.42, 1.8, 7.26]}}, "gap_in_hse06_ev": 4.61, "gap_in_r2scan_ev": 3.72, "levels": [{"charges": "0/−1", "above_valence_edge_in_hse06_ev": 4.82, "below_conduction_edge_in_hse06_ev": -0.21, "above_valence_edge_in_r2scan_ev": 4.06, "notes_on_hse06": ["Here it lies above the conduction edge, so charge −1 is at best metastable."]}, {"charges": "−1/−2", "above_valence_edge_in_hse06_ev": 4.46, "below_conduction_edge_in_hse06_ev": 0.15, "above_valence_edge_in_r2scan_ev": 3.79, "notes_on_hse06": ["Here neither charge is the lowest anywhere in the gap."]}, {"charges": "0/−2", "above_valence_edge_in_hse06_ev": 4.64, "below_conduction_edge_in_hse06_ev": -0.03, "above_valence_edge_in_r2scan_ev": 3.93, "notes_on_hse06": ["Here it lies above the conduction edge, so charge −2 is at best metastable."]}], "vertical_levels": [{"from_charge": "−1", "to_charge": "0", "above_valence_edge_in_hse06_ev": 2.98, "below_conduction_edge_in_hse06_ev": 1.63}, {"from_charge": "−1", "to_charge": "−2", "above_valence_edge_in_hse06_ev": 5.65, "below_conduction_edge_in_hse06_ev": -1.05, "notes_on_hse06": ["Here it lies within the conduction band."]}, {"from_charge": "−2", "to_charge": "−1", "above_valence_edge_in_hse06_ev": 2.47, "below_conduction_edge_in_hse06_ev": 2.14}], "u_by_charge_in_hse06_ev": {"−1": -0.36}, "states_in_hse06": [{"charge": "0", "unpaired_electrons": 0, "lowest_of_the_charges_tried_at_fermi_levels": "throughout the gap", "unpaired_electrons_tried_in_either_method": [0], "starts": {"HSE06": 1, "r²SCAN": 4}, "largest_force_ev_per_angstrom": 0.013}, {"charge": "−1", "unpaired_electrons": 1, "carriers": "bound", "correction_included_in_hse06_ev": 0.2, "atoms_with_most_spin": [{"atom": "Al8", "spin": 0.23, "bonds": "O at 1.87, O at 1.89, N at 1.96, N at 2.00 Å"}, {"atom": "Al23", "spin": 0.23, "bonds": "O at 1.82, O at 1.86, O at 1.86, N at 1.95, O at 1.96 Å"}], "other_minima": [{"uncorrected_energy_over_this_in_hse06_ev": 0.17, "unpaired_electrons": 1}, {"uncorrected_energy_over_this_in_hse06_ev": 0.33, "unpaired_electrons": 1, "carriers": "some spread over the cell"}, {"uncorrected_energy_over_this_in_hse06_ev": 0.39, "unpaired_electrons": 1}, {"uncorrected_energy_over_this_in_hse06_ev": 0.47, "unpaired_electrons": 1}], "unpaired_electrons_tried_in_either_method": [1], "starts": {"HSE06": 6, "r²SCAN": 14}, "largest_force_ev_per_angstrom": 0.026, "relaxed_positions_of_atoms_that_moved_over_0.15_angstrom": {"Al8": [0.87, 8.33, 2.02], "Al10": [4.71, 0.85, 4.23], "Al13": [9.73, 8.11, 4.82], "Al23": [1.79, 7.5, 5.3], "Al31": [1.19, 10.07, 5.28], "Al39": [4.29, 8.6, 4.89], "O73": [2.65, 9.22, 4.95], "O78": [5.66, 0.78, 2.71], "O79": [7.55, 7.58, 4.09], "O80": [6.09, 6.1, 5.48], "O81": [5.29, 10.03, 4.42], "O90": [1.43, 10.43, 7.02], "O91": [2.07, 7.82, 7.11], "O97": [3.13, 11.77, 3.67], "O103": [4.58, 8.58, 6.67], "O109": [0.3, 8.55, 5.31], "O111": [9.23, 6.6, 5.73]}}, {"charge": "−2", "unpaired_electrons": 0, "carriers": "bound", "correction_included_in_hse06_ev": 0.7, "trapped_pairs": [{"what": "a pair of electrons", "mainly_on": [{"atom": "Al41", "share": 0.31, "bonds": "O at 1.84, N at 1.92, N at 1.95 Å"}, {"atom": "Al29", "share": 0.11, "bonds": "O at 1.84, O at 1.85, N at 1.90, O at 1.95 Å"}, {"atom": "Al24", "share": 0.11, "bonds": "O at 1.75, O at 1.78, O at 1.81, N at 1.98 Å"}]}], "unpaired_electrons_tried_in_either_method": [0], "starts": {"HSE06": 1, "r²SCAN": 47}, "largest_force_ev_per_angstrom": 0.023, "relaxed_positions_of_atoms_that_moved_over_0.15_angstrom": {"Al3": [10.7, 3.08, 3.13], "Al6": [8.54, 2.09, 0.59], "Al8": [0.77, 8.47, 2.14], "Al10": [4.75, 0.69, 4.32], "Al13": [10.05, 8.06, 4.76], "Al18": [10.54, 7.27, 10.03], "Al20": [2.73, 3.69, 1.94], "Al21": [4.35, 5.76, 6.12], "Al23": [1.83, 7.76, 5.33], "Al24": [1.2, 6.17, 7.33], "Al26": [9.38, 10.13, 0.5], "Al29": [2.64, 4.17, 8.71], "Al31": [2.0, 10.8, 5.28], "Al37": [1.96, 4.77, 4.87], "Al41": [1.65, 6.11, 0.36], "Al48": [10.14, 5.14, 5.39], "N49": [0.43, 3.66, 4.54], "N51": [9.9, 7.73, 2.95], "N58": [0.77, 6.19, 5.39], "O66": [2.25, 1.77, 6.04], "O67": [2.07, 4.65, 7.03], "O70": [7.63, 5.97, 1.75], "O76": [9.23, 2.05, 3.59], "O79": [7.44, 7.56, 4.06], "O88": [0.18, 8.75, 0.3], "O90": [1.38, 10.34, 6.99], "O91": [1.96, 7.74, 7.12], "O93": [9.27, 4.71, 3.55], "O97": [3.13, 11.29, 3.76], "O101": [2.67, 4.58, 0.41], "O109": [0.88, 8.59, 4.08], "O111": [9.13, 6.77, 5.73]}}]}